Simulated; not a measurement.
{"formula": "CH3O3PPb", "space_group": "R-3", "property": "Bader charges", "method": {"name": "r²SCAN+rVV10, with Bader's analysis of the density", "program": "our DFT code", "known_error": "In our tests on over 100 crystals, our DFT code's and VASP's mean charges of an element differed by 0.01 e in the median, and by about 0.3 e at most, in perchlorates, where our DFT code's match a calculation with all the electrons."}, "notes": ["A Bader charge is not an oxidation state: in a salt it's usually smaller, and in an alloy it also counts how the atoms share the space.", "Our own script averages the atoms' charges, and gives any maximum of the density on a bond between two like atoms of a non-metal or metalloid to those atoms.", "The values leave out spin–orbit coupling.", "The remaining notes are on the crystal's structure and ground state.", "The gap in r²SCAN+rVV10 is typically 20 to 30% too narrow, by our tests.", "With spin–orbit coupling a gap in r²SCAN+rVV10 is usually too narrow, so it needn't be nearer the real one than the gap without."], "caution": "The crystal's structure or ground state is in some doubt; see the notes after the results.", "structure": {"cell": {"a": 19.504, "c": 6.89}, "sites": [["Pb", "18f", 0.0479, 0.4455, 0.3621], ["H", "18f", 0.0193, 0.1507, 0.3415], ["H", "18f", 0.0795, 0.1616, 0.136], ["H", "18f", 0.0919, 0.8759, 0.3504], ["C", "18f", 0.0715, 0.1923, 0.2585], ["P", "18f", 0.0601, 0.4536, 0.8379], ["O", "18f", 0.0169, 0.7641, 0.9489], ["O", "18f", 0.0137, 0.4056, 0.0149], ["O", "18f", 0.0101, 0.4723, 0.6994]], "relaxed_in": "r²SCAN+rVV10", "starting_structure": "a calculated one from the Materials Project"}, "values": {"mean_charges_e": {"Pb": 1.49, "H": 0.04, "C": -0.71, "P": 3.68, "O": -1.52}, "mean_basin_volumes_Å3": {"Pb": 24.5, "H": 7.3, "C": 12.7, "P": 3.4, "O": 15.8}}, "ground_state": {"method": "r²SCAN+rVV10", "program": "our DFT code", "energy_above_hull_meV_per_atom": 22, "magnetic_order": "none"}, "notes_on_the_results": {"notes": ["The basins leave out 13% of the cell, where the density is under 0.001 electrons per bohr³.", "The remaining notes are on the crystal's structure and ground state.", "The ground state's band edges weren't searched for again with spin–orbit coupling, so its gap with that may be too wide."]}, "run_times": {"this_property": ["Our DFT code, r²SCAN+rVV10 single point with Bader charges (54 atoms, 54 k-points): 34 s on 16 vCPUs (AMD EPYC)."]}}